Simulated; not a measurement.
{"formula": "Li5Fe2(CO3)2(PO4)2", "space_group": "P1", "property": "altermagnetism and spin splitting", "method": {"name": "r²SCAN+U (U = 2.5 eV on Fe)", "program": "dft", "known_error": "Its classing of a given order agreed with a second analysis for all 137 antiferromagnets in our tests, so it is as sure as the calculated order and structure."}, "notes": ["In the calculated order, spins are parallel out to 4.69 Å, and opposed in all of the Fe1–Fe2 pairs at 4.71 Å and in none of the Fe1–Fe1 pairs at 5.01 Å. An element's sites are numbered as they come in the structure. The real crystal's pattern can be another.", "The remaining notes are on the crystal's structure and ground state.", "In our tests on oxides, the gap in r²SCAN with a U missed measured ones by 0.5 eV on average, and was about as often too wide as too narrow.", "r²SCAN+U can choose the wrong magnetic order, or give one to a crystal that really has none."], "structure": {"cell": {"a": 5.007, "b": 6.312, "c": 8.422, "alpha": 94.47, "beta": 94.69, "gamma": 94.29}, "sites": [["Li", "1a", 0, 0, 0], ["Li", "1a", 0.05, 0.6891, 0.6537], ["Li", "1a", 0.542, 0.8925, 0.4985], ["Li", "1a", 0.596, 0.4028, 0.5377], ["Li", "1a", 0.8945, 0.4636, 0.9907], ["Fe", "1a", 0.073, 0.188, 0.4057], ["Fe", "1a", 0.453, 0.7001, 0.093], ["C", "1a", 0.0123, 0.2034, 0.6987], ["C", "1a", 0.5746, 0.7105, 0.7969], ["P", "1a", 0.5425, 0.203, 0.1724], ["P", "1a", 0.9732, 0.6845, 0.336], ["O", "1a", -0.0046, 0.4995, 0.4477], ["O", "1a", 0.079, 0.6245, 0.1764], ["O", "1a", 0.1477, 0.8768, 0.4311], ["O", "1a", 0.243, 0.2368, 0.6436], ["O", "1a", 0.3272, 0.6995, 0.8227], ["O", "1a", 0.3709, 0.0109, 0.0889], ["O", "1a", 0.434, 0.2586, 0.3376], ["O", "1a", 0.5436, 0.3909, 0.0702], ["O", "1a", 0.6506, 0.6876, 0.6542], ["O", "1a", 0.6815, 0.7411, 0.32], ["O", "1a", 0.7562, 0.7401, 0.917], ["O", "1a", 0.8126, 0.1525, 0.5855], ["O", "1a", 0.8403, 0.1464, 0.2037], ["O", "1a", 0.9714, 0.2196, 0.8437]], "relaxed_in": "r²SCAN+U (U = 2.5 eV on Fe)", "starting_structure": "a calculated one from the Alexandria database"}, "values": {"is_altermagnet": false, "largest_spin_moment_within_a_sphere_μB": 3.99}, "ground_state": {"method": "r²SCAN+U", "program": "dft", "energy_above_hull_meV_per_atom": 39, "magnetic_order": "antiferromagnetic"}, "notes_on_the_results": {"notes": ["It isn't an altermagnet, since a translation takes one spin's atoms to the other's, which makes the two spins' bands the same at every k-point. None of the orders that were searched is one."]}}